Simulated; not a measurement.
{"formula": "NiUSe3", "space_group": "Pnma", "property": "orbital make-up of the electronic states", "method": {"name": "r²SCAN, with Löwdin's projections of the states", "program": "our DFT code", "known_error": "In our tests on 61 crystals, our DFT code and VASP agreed within 0.05 eV on a centre and 1 point on a share nine times in ten, but another choice of orbitals often changes a share by 10 to 60% of itself, and typically moves a centre by 0.1 eV, or by 0.3 for an early metal's d and 0.7 for a metal's p."}, "notes": ["Our DFT code projects the states on free atoms' orbitals, made orthogonal by Löwdin's method, and our own script averages over energy, so counts and shares are approximate.", "A shell's centre is the mean energy of the middle 80% of its filled states, over all its element's atoms, and its marks are the means around their 10% and 90% points. Its count includes its share of the bonds, so a formally empty shell has one too.", "Energies are from the Fermi level, and states are counted down to −12 eV, or −17 for U 6d and Se 4p. A shell may have gaps between its marks, so its centre is a mean and needn't be a level. Weight in a distant band can pull a mark far out, and the centre too.", "In reality the 5f states of U are much changed by spin–orbit coupling and by correlation, which are left out, so their figures are only a rough guide.", "Densities of states are of both spins, and are converged to about 5%, except beside narrow peaks and in dips. Those at the Fermi level are averaged over about 0.1 eV, so beside a steep edge they take in its tail.", "The rest of the states lies in shells that aren't named, such as most elements' outer s, or in no orbital, as between the atoms. Most metals' empty p shells aren't projected on, so their neighbours' counts and shares take in part of that weight.", "The d shell of U is wide enough to take in part of the neighbours' states, so its weight in the filled states and at the Fermi level can be too high.", "These states are calculated without spin–orbit coupling, which would split Se 4p.", "The remaining notes are on the crystal's structure and ground state.", "A partly filled 5f shell has several states in r²SCAN, and a calculation can end in one that is up to 0.1 eV per atom above the lowest, with another gap and another ranking of the magnetic orders.", "The ground state's moments on uranium are the spins alone, without the orbital moments that spin–orbit coupling brings. The real moments on uranium, and their order, may be quite different, or they may vanish.", "r²SCAN puts the filled 5f levels of uranium too high and the empty ones too low, which can close a gap, and then makes its magnetic order unreliable.", "r²SCAN can give a metal moments that are too large, or that the real one lacks, and can choose the wrong order."], "caution": "The crystal's structure or ground state is in some doubt; see the notes after the results.", "structure": {"cell": {"a": 7.921, "b": 8.762, "c": 6.157}, "sites": [["Ni", "4a", 0, 0, 0], ["U", "4c", 0.1232, 0.25, 0.4274], ["Se", "4c", 0.4567, 0.25, 0.6366], ["Se", "8d", 0.1571, 0.5485, 0.6797]], "relaxed_in": "r²SCAN", "starting_structure": "a calculated one from the Materials Project"}, "values": {"filled_shells": {"Ni 3d": {"electrons_per_atom": 8.8, "centre_eV": -1.73, "lower_mark_eV": -3.8, "upper_mark_eV": -0.6}, "U 6d": {"electrons_per_atom": 2.4, "centre_eV": null, "lower_mark_eV": null, "upper_mark_eV": -1.6}, "U 5f": {"electrons_per_atom": 2.9, "centre_eV": -0.97, "lower_mark_eV": -2.8, "upper_mark_eV": -0.4}, "Se 4p": {"electrons_per_atom": 4.4, "centre_eV": -3.35, "lower_mark_eV": -5.4, "upper_mark_eV": -1.1}}, "states_at_the_fermi_level_per_eV_per_atom": 0.08, "mean_states_per_eV_per_atom_in_ranges_from_the_fermi_level": {"−1.5 to 0 eV": 1.21, "−0.3 to 0 eV": 0.33, "0 to 0.3 eV": 0.35, "0 to 1.5 eV": 0.9}, "shares_at_the_fermi_level_percent": {"Ni 3d": 37, "Se 4p": 29, "U 5f": 24, "U 6d": 5, "the rest": 5}, "states_at_the_fermi_level_per_eV_per_atom_of_its_element": {"Ni 3d": 0.15, "U 6d": 0.019, "U 5f": 0.097, "Se 4p": 0.039}}, "ground_state": {"method": "r²SCAN", "program": "our DFT code", "energy_above_hull_meV_per_atom": 45, "magnetic_order": "ferromagnetic", "kind_of_order_is_decided_in_this_method": false}, "notes_on_the_results": {"notes": ["Part of U 6d lies far down, among the s bands, which pull its lower mark down to −13.3 eV, and can pull its centre too, which comes out at −4.95 eV, so neither is given as a value.", "Within 1.5 eV of the Fermi level the density of states, per eV and atom and averaged over about 0.1 eV, is highest (2.24) at the upper end of that range. Within 1.5 eV of the Fermi level it is lowest (0.080) at the Fermi level.", "The remaining notes are on the crystal's structure and ground state.", "Another structure of this formula, one built by analogy with a form of MnUSe₃, in space group Cmcm, lies 27 meV per atom below the crystal.", "The magnetic order is undecided, since the lowest states are too close to rank with confidence.", "The ground state's bands, in r²SCAN, touch or overlap only slightly, and that functional can close a real gap.", "Spin–orbit coupling takes the ground state's density of states at the Fermi level from 0.08 to 0.14 per eV per atom."]}, "run_times": {"this_property": ["Our DFT code, r²SCAN single point with density of states (20 atoms, 120 k-points, 792-point k-mesh for the density of states, spin-polarised): 3.8 min on 16 vCPUs (AMD EPYC)."]}}